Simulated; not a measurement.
{"formula": "ScAlCO", "space_group": "P6_3mc", "property": "Bader charges", "method": {"name": "r²SCAN, with Bader's analysis of the density", "program": "our DFT code", "known_error": "In our tests on over 100 crystals, our DFT code's and VASP's mean charges of an element differed by 0.01 e in the median, and by about 0.3 e at most, in perchlorates, where our DFT code's match a calculation with all the electrons."}, "notes": ["A Bader charge is not an oxidation state: in a salt it's usually smaller, and in an alloy it also counts how the atoms share the space.", "Our own script averages the atoms' charges, and gives any maximum of the density on a bond between two like atoms of a non-metal or metalloid to those atoms.", "The remaining notes are on the crystal's structure and ground state.", "The gap in r²SCAN is typically 20 to 30% too narrow, by our tests."], "values": {"mean_charges_e": {"Sc": 1.93, "Al": 2.41, "C": -2.77, "O": -1.57}, "mean_basin_volumes_Å3": {"Sc": 8.7, "Al": 4.2, "C": 19.0, "O": 14.4}}, "structure": {"cell": {"a": 3.244, "c": 10.176}, "sites": [["Sc", "2b", "1/3", "2/3", 0], ["Al", "2a", 0, 0, 0.2167], ["C", "2b", "1/3", "2/3", 0.6381], ["O", "2a", 0, 0, 0.3932]], "relaxed_in": "r²SCAN", "starting_structure": "a calculated one from the Materials Project"}, "ground_state": {"method": "r²SCAN", "program": "our DFT code", "energy_above_hull_meV_per_atom": 0, "magnetic_order": "none"}, "run_times": {"this_property": ["Our DFT code, r²SCAN single point with Bader charges (8 atoms, 576 k-points): 13 s on 4 vCPUs (Intel Xeon)."]}}